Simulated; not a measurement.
{"formula": "CuIn5Se8", "space_group": "P-42m", "property": "phonon spectrum", "method": {"name": "harmonic phonons by finite displacements in r²SCAN+rVV10", "program": "The DFT code for the forces and phonopy 4.13 for the interpolation, with our own scripts for the force constants and sums", "known_error": "In our tests of r²SCAN on insulators without moments, the highest optical frequency at Γ, without any longitudinal shift, was typically 1.3% from the measured one (91 crystals) and the entropy at 298 K 1.2% (62), with nine in ten within about 6 and 4%, but one soft polar mode was 30% too low."}, "notes": ["The force constants are from frozen waves at 6 distinct wavevectors, on a superlattice that is at least 11 Å across.", "The LO–TO splitting is from Born charges and ε∞ found by perturbation theory with r²SCAN.", "The optical frequencies at Γ are without the shift of the longitudinal modes.", "The sums over the modes are given whether or not the crystal survives to each temperature, and leave out anharmonicity and thermal expansion.", "An instability between the calculated wavevectors could be missed, as could a weak one to a uniform strain.", "The Debye temperature is that of a Debye spectrum with the same mean frequency, and can lie far from the usual one, which rests on the sound waves.", "The dispersion's lines are in the reciprocal axes of the conventional cell, and run from Γ up to the wave that doubles the primitive cell. A point with * is interpolated, which is least sure for the lowest branches, and can make a real mode imaginary. At ζ = 0 the longitudinal modes have their shift for that direction.", "The remaining notes are on the crystal's structure and ground state.", "r²SCAN+rVV10 puts Cu's and Ag's filled d levels too high, so such a compound's gap is typically 0.6 to 1.1 eV too narrow, and can close."], "structure": {"cell": {"a": 5.78, "c": 11.51}, "sites": [["Cu", "1a", 0, 0, 0], ["In", "1b", 0.5, 0.5, 0.5], ["In", "4m", 0, 0.5, 0.2378], ["Se", "4n", 0.2263, 0.2263, 0.3842], ["Se", "4n", 0.2583, 0.2583, 0.8963]], "relaxed_in": "r²SCAN+rVV10", "starting_structure": "a calculated one from the Materials Project"}, "values": {"has_imaginary_modes": false, "highest_frequency_cm-1": 239, "optical_frequencies_at_gamma_cm-1": [40, 40, 49, 49, 52, 58, 58, 65, 66, 69, 76, 76, 85, 85, 91, 130, 136, 157, 160, 161, 161, 172, 172, 172, 180, 180, 183, 187, 200, 207, 207, 212, 212, 214, 221, 223, 223, 231, 235], "highest_longitudinal_frequency_at_gamma_cm-1": 236, "frequencies_at_zone_boundary_cm-1": {"Z": [27, 27, 29, 29, 42, 42, 47, 47, 58, 60, 60, 60, 73, 77, 77, 85, 85, 93, 130, 138, 159, 161, 161, 161, 172, 173, 173, 180, 180, 183, 183, 207, 207, 207, 212, 212, 222, 222, 223, 230, 234, 235], "M": [32, 32, 35, 37, 40, 40, 45, 45, 54, 55, 58, 58, 67, 67, 84, 85, 96, 105, 147, 155, 155, 157, 164, 164, 164, 168, 171, 175, 180, 180, 195, 196, 206, 206, 210, 215, 215, 218, 219, 221, 236, 236], "R": [36, 38, 48, 50, 55, 57, 59, 60, 64, 67, 69, 70, 72, 75, 75, 80, 85, 94, 129, 143, 145, 150, 156, 160, 169, 172, 176, 178, 178, 191, 196, 198, 203, 205, 211, 212, 215, 215, 227, 228, 237, 238], "A": [37, 37, 37, 41, 41, 43, 43, 44, 58, 58, 59, 60, 64, 64, 78, 82, 92, 111, 145, 157, 157, 158, 164, 164, 164, 168, 171, 174, 177, 177, 196, 197, 208, 208, 210, 216, 216, 218, 219, 221, 236, 236], "X": [40, 43, 44, 47, 47, 49, 57, 61, 65, 67, 71, 73, 74, 74, 81, 82, 84, 92, 130, 143, 145, 150, 158, 158, 169, 171, 176, 177, 178, 190, 196, 197, 204, 208, 210, 211, 214, 216, 226, 227, 238, 239]}, "dispersion_cm-1": {"(ζ, 0, 0)": {"ζ = 0": [0, 0, 0, 40, 41, 49, 49, 52, 58, 59, 65, 66, 69, 76, 77, 85, 85, 91, 130, 136, 157, 160, 161, 166, 172, 172, 176, 180, 182, 183, 187, 200, 207, 209, 212, 214, 218, 221, 223, 231, 235, 236], "ζ = 1/4*": [28, 30, 41, 44, 48, 50, 54, 57, 61, 62, 64, 68, 71, 72, 79, 81, 85, 93, 129, 139, 151, 154, 164, 165, 167, 169, 176, 179, 180, 188, 194, 194, 208, 210, 211, 212, 215, 224, 224, 225, 235, 238], "ζ = 1/2": [40, 43, 44, 47, 47, 49, 57, 61, 65, 67, 71, 73, 74, 74, 81, 82, 84, 92, 130, 143, 145, 150, 158, 158, 169, 171, 176, 177, 178, 190, 196, 197, 204, 208, 210, 211, 214, 216, 226, 227, 238, 239]}, "(ζ, ζ, 0)": {"ζ = 0": [0, 0, 0, 40, 41, 49, 49, 52, 58, 59, 65, 66, 69, 76, 77, 85, 85, 91, 130, 136, 157, 160, 161, 166, 172, 172, 176, 180, 182, 183, 187, 200, 207, 209, 212, 214, 218, 221, 223, 231, 235, 236], "ζ = 1/4*": [26, 38, 42, 45, 49, 51, 53, 59, 59, 61, 64, 66, 69, 73, 75, 78, 90, 99, 132, 145, 149, 158, 159, 161, 169, 170, 173, 175, 185, 186, 192, 197, 208, 209, 211, 214, 216, 220, 221, 225, 234, 239], "ζ = 1/2": [32, 32, 35, 37, 40, 40, 45, 45, 54, 55, 58, 58, 67, 67, 84, 85, 96, 105, 147, 155, 155, 157, 164, 164, 164, 168, 171, 175, 180, 180, 195, 196, 206, 206, 210, 215, 215, 218, 219, 221, 236, 236]}, "(0, 0, ζ)": {"ζ = 0": [0, 0, 0, 40, 40, 49, 49, 52, 58, 58, 65, 66, 69, 76, 76, 85, 85, 94, 130, 137, 157, 160, 161, 161, 172, 172, 172, 180, 180, 183, 187, 205, 207, 207, 212, 212, 221, 223, 223, 231, 233, 235], "ζ = 1/4*": [15, 15, 22, 37, 37, 48, 48, 54, 58, 59, 59, 63, 72, 77, 77, 85, 85, 94, 130, 137, 158, 160, 161, 161, 172, 172, 172, 180, 180, 183, 185, 206, 207, 207, 212, 212, 222, 223, 223, 231, 234, 235], "ζ = 1/2": [27, 27, 29, 29, 42, 42, 47, 47, 58, 60, 60, 60, 73, 77, 77, 85, 85, 93, 130, 138, 159, 161, 161, 161, 172, 173, 173, 180, 180, 183, 183, 207, 207, 207, 212, 212, 222, 222, 223, 230, 234, 235]}}, "density_of_states": {"bin_width_cm-1": 20, "percent_of_modes": [0, 6, 15, 14, 6, 1, 3, 8, 14, 8, 14, 10]}, "mean_frequency_cm-1": 134, "mean_frequency_by_element_cm-1": {"Cu": 111, "In": 123, "Se": 144}, "debye_temperature_of_the_mean_frequency_K": 258, "widest_gap_cm-1": 18, "branch_groups": [{"branches": 18, "range_cm-1": [0, 111], "kinetic_energy_percent": {"In": 47, "Se": 45}}, {"branches": 24, "range_cm-1": [129, 239], "kinetic_energy_percent": {"Se": 66, "In": 27}}], "zero_point_energy_meV_per_atom": 25.0, "vibrational_free_energy_meV_per_atom": {"50 K": 24, "100 K": 17, "200 K": -8, "298 K": -45, "600 K": -202, "1000 K": -469}, "vibrational_entropy_J_per_K_mol_atoms": {"50 K": 7.1, "100 K": 16.9, "200 K": 31.2, "298 K": 40.6, "600 K": 57.6, "1000 K": 70.3}, "isochoric_heat_capacity_J_per_K_mol_atoms": {"50 K": 10.3, "100 K": 18.0, "200 K": 22.7, "298 K": 23.9, "600 K": 24.7, "1000 K": 24.8}, "isochoric_specific_heat_at_298_K_J_per_g_K": 0.263, "mean_on_site_force_constant_N_per_m": {"Cu": 58, "In": 138, "Se": 117}, "rms_displacement_along_one_axis_at_298_K_Å": {"Cu": 0.158, "In": 0.119, "Se": 0.119}, "rms_displacement_along_one_axis_at_0_K_Å": {"Cu": 0.058, "In": 0.043, "Se": 0.046}, "rms_displacement_by_axis_at_298_K_Å": {"Cu": {"c": 0.15, "perpendicular to c": 0.162}, "In": {"c": 0.121, "perpendicular to c": 0.118}, "Se": {"c": 0.113, "perpendicular to c": 0.122}}}, "ground_state": {"method": "r²SCAN+rVV10", "program": "dft", "energy_above_hull_meV_per_atom": 1, "magnetic_order": "none"}, "notes_on_the_results": {"notes": ["The zone's boundary is listed only where a wave doubles the cell. The softest mode there has 53% of its kinetic energy on In and 44% on Se, and moves the atoms mostly perpendicular to c. In moves furthest."]}, "run_times": {"this_property": ["r²SCAN+rVV10 single point (14 atoms, 144 k-points): 43 s on 4 vCPUs (Intel Xeon).", "r²SCAN+rVV10 single point, 57 runs: from 17 s (14 atoms, 144 k-points) to 3.3 min (28 atoms, 72 k-points) on 16 vCPUs, summing to 71 min.", "r²SCAN DFPT permittivity and Born charges with their ground state (14 atoms, 100 k-points, further k-points of its own for the field's response): 69 s on 16 vCPUs (AMD EPYC).", "phonopy, phonon spectrum and thermal properties from given force constants (14 atoms): 2 s on 4 vCPUs (AMD EPYC).", "phonopy, phonon density of states from given force constants (14 atoms): 2 s on 4 vCPUs (AMD EPYC).", "phonopy, phonon dispersion from given force constants (14 atoms): 1 s on 4 vCPUs (AMD EPYC).", "Together these used 19 vCPU-hours."]}}